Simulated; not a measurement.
{"material": "YGa on ZnO(0001)", "family": "contacts to zinc oxide and gallium oxide", "design": {"semiconductor": "ZnO", "face": "(0001)", "contact": "YGa"}, "name": "YGa on ZnO(0001)", "semiconductor": "ZnO", "semiconductor_face": "(0001)", "contact": "YGa", "contact_structure": "relaxed from COD 2310244", "contact_space_group": "Cmcm", "spin": "none, so any magnetic order is left out", "terminating_element": null, "segregated_element": null, "method": "Periodic cells of alternating semiconductor and contact, each with two interfaces and its own orientation of the contact, which takes the strain. The learned potential PET-MAD chose each cell's endings and arrangement. Our DFT code then relaxed all but the semiconductor's middle in r²SCAN (PAW, 480 eV). A barrier joins r²SCAN's Fermi level to the bulk's HSE06 band edges through the electrostatic potential in that middle, with spin–orbit coupling in the valence edge. It is the named face's, and the interface energy is the mean of that face's and the opposite one's. The interface energy is against the bulk semiconductor and the strained contact, whose strain energy is the learned potential's, at the chemical potentials given, which are in the middle of any range that is left free, and against the pure element for any added atoms. That with no reservoir has each cell at the potentials that favour it least, of those that the two crystals allow. A relaxation has settled once its forces are under 0.12 eV/Å and the next step promises under 0.03 eV, or once they are under 0.35 eV/Å and two steps have gained under 0.03 eV.", "check_against_measurements": {"summary": "This method failed its comparison with measurements on such contacts. Against published electron barriers of 28 contacts on ZnO and β-Ga₂O₃, it was 0.57 eV off (root mean square), and 0.28 eV too low on average. The difference between two contacts was 0.75 eV off, which is worse than the 0.25 eV of predicting none, as it makes barriers vary with the metal far more than measured ones do. Compounds and interface energies are unchecked. That comparison came before the search was made to favour stoichiometric faces, and a rerun of most of its cases was still worse than predicting none. The calculated gaps of ZnO and β-Ga₂O₃ are only 2.50 and 4.19 eV, against a measured 3.35 (as quoted in Allen's thesis, University of Canterbury, 2008) and 4.88 (as quoted by Mock et al., Physical Review B 96, 245205, 2017), so hole barriers are probably too low. So these values are this method's, and aren't known to be a real contact's.", "properties": {}}, "notes": ["on this polar face the barrier is rough, as the potential's slope in the semiconductor's middle is followed in a straight line to the face", "every interface is clean and at 0 K; the search lets the outer 3 to 4 Å of each crystal mix, which for a reactive metal can take up most or all of the contact, as that may be only 11 Å thick", "the search is short and can miss the lowest arrangement, and the barriers have no image lowering or band bending", "the k-mesh is shifted to leave out the zone's centre, so states at a band's very edge aren't sampled; a negative barrier means that the Fermi level lies in the band, and its size is rough", "VASP supplied the band edges' small steps from the k-mesh to the true extrema, and the spin–orbit shift", "in choosing the cells, any more or less O than a stoichiometric face has was priced at whichever end of the semiconductor's range of chemical potentials favours it least", "the search could add or remove outer atoms, so the element that meets the contact needn't be the one that usually ends this face"], "caution": "Some of these results are doubtful; see the notes after them.", "electron_barrier_eV": -0.48, "hole_barrier_eV": 2.98, "hse06_band_gap_eV": 2.5, "interface_energy_J_per_m2": -4.06, "interface_energy_with_no_reservoir_J_per_m2": -1.83, "values_are": "means over the cells", "cells_without_a_result": 0, "barrier_standard_error_eV": 0.19, "barrier_standard_error_is": "from the 0.27 eV by which such a contact's cells usually scatter", "chemical_potentials_against_the_elements_eV": {"Zn": -1.64, "O": -1.64, "Y": -0.78, "Ga": -0.78}, "cells": [{"contact_face": "(111)", "contact_strains_percent": [1.0, -5.8], "area_angstrom2": 63.6, "formula": "Ga19O71Y23Zn63", "electron_barrier_eV": -0.64, "hole_barrier_eV": 3.14, "interface_energy_J_per_m2": -4.15, "rough_electron_barrier_at_the_opposite_face_eV": -0.34, "depth_of_the_deepest_atom_whose_bonding_differs_from_the_bulks_angstrom": 5.2, "k_mesh": [6, 2, 1], "largest_force_eV_per_angstrom": 0.055, "relaxation_settled": true, "thickest_mixed_layer_angstrom": 4.1, "contact_atoms": 42, "contact_atoms_over_3.6_angstrom_from_the_semiconductors": 14, "structure_from_the_learned_potential": {"lattice_angstrom": [[0.0, 5.61, 0.0], [-11.336, -2.805, 0.0], [3.321, 1.686, 39.93]], "species": ["Y", "Ga", "Ga", "Y", "Ga", "Zn", "Ga", "Ga", "Ga", "O", "Y", "Y", "Y", "Y", "O", "O", "O", "Y", "O", "O", "O", "O", "Zn", "Zn", "Zn", "Zn", "Zn", "Zn", "O", "O", "O", "O", "O", "O", "O", "Zn", "Zn", "Zn", "Zn", "Zn", "Zn", "Zn", "O", "O", "O", "O", "O", "O", "O", "Zn", "Zn", "Zn", "Zn", "Zn", "Zn", "Zn", "O", "O", "O", "O", "O", "O", "O", "Zn", "Zn", "Zn", "Zn", "Zn", "Zn", "Zn", "O", "O", "O", "O", "O", "O", "O", "Zn", "Zn", "Zn", "Zn", "Zn", "Zn", "Zn", "O", "O", "O", "O", "O", "O", "O", "Zn", "Zn", "Zn", "Zn", "Zn", "Zn", "Zn", "O", "O", "O", "O", "O", "O", "O", "Zn", "Zn", "Zn", "Zn", "Zn", "Zn", "Zn", "Zn", "Zn", "Zn", "Zn", "Zn", "Zn", "O", "Zn", "O", "O", "O", "O", "Zn", "Zn", "Zn", "Zn", "Zn", "O", "O", "O", "O", "O", "O", "O", "Zn", "Zn", "Y", "Y", "Y", "O", "O", "O", "O", "O", "O", "Y", "Y", "O", "Y", "O", "Y", "Ga", "Ga", "O", "Ga", "Ga", "Y", "Y", "Y", "Ga", "Ga", "Ga", "Ga", "Ga", "Y", "Y", "Y", "Y", "Ga", "Ga", "Ga", "Ga", "Y", "Y"], "cartesian_positions_angstrom": [[-4.939, 3.722, -16.772], [-5.66, 0.959, -16.144], [-11.486, -0.447, -15.716], [-10.684, 2.374, -15.65], [-2.204, 3.798, -14.877], [-6.58, -0.76, -14.559], [-8.15, 1.06, -13.99], [-3.949, 1.845, -14.372], [-6.175, 2.621, -13.827], [-10.777, -2.698, -13.353], [-1.481, 0.973, -13.194], [-8.822, -1.802, -12.712], [-11.299, 0.947, -12.43], [-4.049, 4.572, -12.427], [-1.886, 4.872, -11.881], [-1.362, 2.205, -11.353], [-9.855, -0.292, -11.184], [-6.306, 1.776, -10.745], [-6.792, -0.33, -10.833], [-8.354, 2.793, -10.804], [-4.286, 0.543, -10.936], [-4.55, 3.228, -10.815], [-3.087, 1.954, -10.306], [-11.266, -1.3, -10.14], [-1.141, 4.929, -10.053], [-9.946, 2.025, -9.98], [-8.349, -0.922, -9.945], [-5.174, -0.822, -9.805], [-6.428, 1.863, -8.394], [-3.19, 1.881, -8.314], [-0.004, 1.872, -8.209], [-1.644, 4.697, -8.22], [-9.685, 1.846, -8.074], [-8.143, -0.947, -8.054], [-4.894, -0.92, -7.953], [-4.827, 2.743, -7.556], [-3.229, 0.052, -7.519], [-1.63, 2.819, -7.549], [-8.001, 2.75, -7.524], [-6.544, 0.086, -7.462], [-11.332, -2.794, -7.461], [-9.773, -0.013, -7.424], [-9.731, -0.002, -5.493], [-6.488, 0.017, -5.525], [-8.072, 2.796, -5.569], [-3.231, 0.012, -5.562], [-4.85, 2.787, -5.592], [-0.003, 0.003, -5.53], [-1.626, 2.814, -5.593], [-0.03, 1.877, -4.883], [-8.099, -0.949, -4.893], [-9.699, 1.882, -4.892], [-4.855, -0.944, -4.922], [-6.459, 1.881, -4.878], [-1.63, 4.67, -4.893], [-3.236, 1.874, -4.894], [0.0, 1.87, -2.929], [-8.097, -0.935, -2.929], [-9.716, 1.87, -2.929], [-4.858, -0.935, -2.929], [-6.478, 1.87, -2.929], [-1.619, 4.675, -2.929], [-3.239, 1.87, -2.929], [-9.716, 0.0, -2.296], [-6.478, 0.0, -2.296], [-8.097, 2.805, -2.296], [-3.239, 0.0, -2.296], [-4.858, 2.805, -2.296], [0.0, 0.0, -2.296], [-1.619, 2.805, -2.296], [-9.716, 0.0, -0.316], [-6.478, 0.0, -0.316], [-8.097, 2.805, -0.316], [-3.239, 0.0, -0.316], [-4.858, 2.805, -0.316], [0.0, 0.0, -0.316], [-1.619, 2.805, -0.316], [0.0, 1.87, 0.316], [-8.097, -0.935, 0.316], [-9.716, 1.87, 0.316], [-4.858, -0.935, 0.316], [-6.478, 1.87, 0.316], [-1.619, 4.675, 0.316], [-3.239, 1.87, 0.316], [0.0, 1.87, 2.296], [-8.097, -0.935, 2.296], [-9.716, 1.87, 2.296], [-4.858, -0.935, 2.296], [-6.478, 1.87, 2.296], [-1.619, 4.675, 2.296], [-3.239, 1.87, 2.296], [-9.716, 0.0, 2.929], [-6.478, 0.0, 2.929], [-8.097, 2.805, 2.929], [-3.239, 0.0, 2.929], [-4.858, 2.805, 2.929], [0.0, 0.0, 2.929], [-1.619, 2.805, 2.929], [-9.723, -0.024, 4.96], [-6.537, 0.051, 4.911], [-8.089, 2.787, 4.921], [-3.241, 0.02, 4.914], [-4.895, 2.806, 4.914], [0.021, -0.024, 5.015], [-1.595, 2.801, 4.931], [0.019, 1.86, 5.544], [-8.075, -0.956, 5.575], [-9.658, 1.832, 5.534], [-4.937, -0.922, 5.417], [-6.476, 1.862, 5.726], [-1.64, 4.671, 5.43], [-3.282, 1.936, 5.519], [-3.237, 0.443, 7.49], [-9.704, -0.235, 8.13], [-6.017, 0.805, 8.238], [-7.807, 2.502, 7.822], [-0.058, 5.445, 7.884], [-2.025, 2.542, 7.673], [-4.819, -0.609, 7.361], [-5.202, 3.288, 8.257], [-8.266, -1.258, 7.51], [-1.806, 4.535, 7.643], [-9.694, 1.713, 7.711], [-0.148, 1.79, 7.664], [-7.076, -0.954, 9.553], [-3.965, 1.937, 9.85], [-2.28, 4.716, 9.663], [-9.682, 1.843, 9.988], [-0.398, 1.808, 10.002], [-0.268, 5.454, 10.052], [-9.971, -0.088, 10.184], [-1.904, 2.94, 10.423], [-8.138, 2.928, 10.357], [-3.48, 0.186, 10.703], [-6.961, -0.154, 11.682], [-4.984, 2.608, 11.522], [-6.814, 1.816, 11.519], [-5.032, -0.995, 11.359], [-0.698, 4.259, 12.126], [-8.869, -1.237, 12.091], [-3.586, 1.437, 12.835], [-10.42, 2.913, 12.886], [-10.459, 0.161, 12.984], [-7.554, 2.712, 13.202], [-1.904, 2.854, 13.44], [-1.834, 0.052, 13.421], [-4.538, -0.543, 13.258], [-0.325, 1.464, 14.13], [-9.137, 1.556, 14.165], [-8.164, -0.412, 14.456], [-6.198, 4.118, 14.342], [-4.412, 2.517, 14.738], [-2.973, 4.29, 14.779], [-1.528, 5.724, 17.247], [-9.21, -0.826, 16.102], [-4.794, 5.283, 15.792], [-5.362, 4.335, 17.402], [-10.364, 2.6, 16.745], [-11.663, -0.066, 17.496], [-4.266, 7.152, 16.719], [-7.886, 3.582, 18.426], [-8.899, 0.848, 18.182], [-2.991, 3.828, 18.222], [-6.432, 0.7, 18.599], [-10.261, -0.314, 20.044], [-4.791, 1.513, 20.34], [-5.302, 4.281, 20.8], [-11.049, 2.535, 19.895], [-2.023, 2.628, 20.736], [-7.784, 1.163, 21.165], [-8.431, 3.986, 21.294], [-2.673, 5.538, 20.069], [-9.956, 2.512, 22.613], [-4.384, 4.331, 23.802], [-5.15, 1.483, 23.29], [-10.582, -0.267, 23.142]]}, "structure_relaxed_in_r2scan": {"lattice_angstrom": [[0.0, 5.61, 0.0], [-11.336, -2.805, 0.0], [3.4, 1.873, 40.175]], "species": ["Y", "Ga", "Ga", "Y", "Ga", "Zn", "Ga", "Ga", "Ga", "O", "Y", "Y", "Y", "Y", "O", "O", "O", "Y", "O", "O", "O", "O", "Zn", "Zn", "Zn", "Zn", "Zn", "Zn", "O", "O", "O", "O", "O", "O", "O", "Zn", "Zn", "Zn", "Zn", "Zn", "Zn", "Zn", "O", "O", "O", "O", "O", "O", "O", "Zn", "Zn", "Zn", "Zn", "Zn", "Zn", "Zn", "O", "O", "O", "O", "O", "O", "O", "Zn", "Zn", "Zn", "Zn", "Zn", "Zn", "Zn", "O", "O", "O", "O", "O", "O", "O", "Zn", "Zn", "Zn", "Zn", "Zn", "Zn", "Zn", "O", "O", "O", "O", "O", "O", "O", "Zn", "Zn", "Zn", "Zn", "Zn", "Zn", "Zn", "O", "O", "O", "O", "O", "O", "O", "Zn", "Zn", "Zn", "Zn", "Zn", "Zn", "Zn", "Zn", "Zn", "Zn", "Zn", "Zn", "Zn", "O", "Zn", "O", "O", "O", "O", "Zn", "Zn", "Zn", "Zn", "Zn", "O", "O", "O", "O", "O", "O", "O", "Zn", "Zn", "Y", "Y", "Y", "O", "O", "O", "O", "O", "O", "Y", "Y", "O", "Y", "O", "Y", "Ga", "Ga", "O", "Ga", "Ga", "Y", "Y", "Y", "Ga", "Ga", "Ga", "Ga", "Ga", "Y", "Y", "Y", "Y", "Ga", "Ga", "Ga", "Ga", "Y", "Y"], "cartesian_positions_angstrom": [[-4.902, 3.622, -16.736], [-5.602, 0.833, -16.185], [-11.489, -0.56, -15.781], [-10.693, 2.279, -15.685], [-2.22, 3.662, -14.852], [-6.598, -0.804, -14.551], [-8.269, 0.966, -14.034], [-3.98, 1.679, -14.318], [-6.2, 2.53, -13.846], [-10.795, -2.732, -13.391], [-1.459, 0.97, -13.21], [-8.821, -1.861, -12.791], [-11.259, 0.933, -12.431], [-4.048, 4.566, -12.492], [-1.871, 4.883, -11.868], [-1.36, 2.195, -11.32], [-9.867, -0.407, -11.236], [-6.298, 1.774, -10.754], [-6.778, -0.317, -10.795], [-8.355, 2.776, -10.824], [-4.272, 0.522, -10.944], [-4.548, 3.224, -10.843], [-3.108, 1.95, -10.335], [-11.278, -1.222, -10.113], [-1.181, 4.939, -10.069], [-9.978, 2.103, -9.987], [-8.351, -0.95, -9.994], [-5.14, -0.833, -9.826], [-6.43, 1.875, -8.403], [-3.189, 1.891, -8.328], [-0.004, 1.876, -8.192], [-1.641, 4.708, -8.227], [-9.679, 1.867, -8.086], [-8.152, -0.932, -8.088], [-4.896, -0.915, -7.961], [-4.83, 2.751, -7.565], [-3.237, 0.068, -7.53], [-1.643, 2.826, -7.55], [-7.995, 2.772, -7.536], [-6.548, 0.091, -7.485], [-11.33, -2.798, -7.452], [-9.761, 0.007, -7.435], [-9.73, 0.004, -5.498], [-6.492, 0.022, -5.536], [-8.07, 2.802, -5.572], [-3.229, 0.018, -5.566], [-4.849, 2.792, -5.593], [-0.002, 0.006, -5.524], [-1.626, 2.819, -5.591], [-0.026, 1.884, -4.885], [-8.096, -0.942, -4.896], [-9.693, 1.888, -4.894], [-4.857, -0.936, -4.929], [-6.457, 1.885, -4.883], [-1.632, 4.677, -4.894], [-3.237, 1.88, -4.896], [0.0, 1.87, -2.929], [-8.097, -0.935, -2.929], [-9.716, 1.87, -2.929], [-4.858, -0.935, -2.929], [-6.478, 1.87, -2.929], [-1.619, 4.675, -2.929], [-3.239, 1.87, -2.929], [-9.716, 0.0, -2.296], [-6.478, 0.0, -2.296], [-8.097, 2.805, -2.296], [-3.239, 0.0, -2.296], [-4.858, 2.805, -2.296], [0.0, 0.0, -2.296], [-1.619, 2.805, -2.296], [-9.716, 0.0, -0.316], [-6.478, 0.0, -0.316], [-8.097, 2.805, -0.316], [-3.239, 0.0, -0.316], [-4.858, 2.805, -0.316], [0.0, 0.0, -0.316], [-1.619, 2.805, -0.316], [0.0, 1.87, 0.316], [-8.097, -0.935, 0.316], [-9.716, 1.87, 0.316], [-4.858, -0.935, 0.316], [-6.478, 1.87, 0.316], [-1.619, 4.675, 0.316], [-3.239, 1.87, 0.316], [0.0, 1.87, 2.296], [-8.097, -0.935, 2.296], [-9.716, 1.87, 2.296], [-4.858, -0.935, 2.296], [-6.478, 1.87, 2.296], [-1.619, 4.675, 2.296], [-3.239, 1.87, 2.296], [-9.716, 0.0, 2.929], [-6.478, 0.0, 2.929], [-8.097, 2.805, 2.929], [-3.239, 0.0, 2.929], [-4.858, 2.805, 2.929], [0.0, 0.0, 2.929], [-1.619, 2.805, 2.929], [-9.736, -0.023, 4.958], [-6.513, 0.034, 4.892], [-8.11, 2.769, 4.912], [-3.276, -0.01, 4.881], [-4.931, 2.776, 4.935], [-0.002, -0.042, 4.984], [-1.638, 2.803, 4.912], [-0.024, 1.848, 5.49], [-8.075, -0.972, 5.482], [-9.682, 1.841, 5.586], [-4.908, -0.961, 5.464], [-6.524, 1.861, 5.708], [-1.69, 4.688, 5.505], [-3.319, 1.85, 5.571], [-3.568, 0.818, 7.873], [-9.669, -0.221, 8.005], [-6.663, 0.478, 7.9], [-7.722, 2.721, 8.113], [-0.052, 5.439, 7.914], [-2.008, 2.595, 7.522], [-4.972, -0.435, 7.344], [-4.839, 4.382, 9.098], [-8.015, -1.038, 7.472], [-1.719, 4.517, 7.568], [-9.658, 1.782, 7.654], [-0.129, 1.788, 7.592], [-6.629, -0.053, 10.352], [-3.408, 1.631, 10.173], [-2.322, 4.709, 9.579], [-9.7, 1.763, 9.958], [-0.404, 1.799, 9.928], [-0.151, 5.473, 10.016], [-9.971, -0.142, 9.989], [-1.792, 2.956, 10.488], [-8.169, 2.913, 10.187], [-2.723, -0.007, 11.375], [-7.651, 0.439, 11.924], [-4.755, 2.251, 11.595], [-6.729, 2.25, 11.494], [-4.355, -1.349, 11.488], [-0.923, 4.358, 12.246], [-9.101, -1.261, 11.782], [-3.598, 1.259, 13.236], [-10.485, 2.911, 12.862], [-10.496, 0.112, 12.917], [-7.558, 3.104, 13.076], [-1.925, 2.797, 13.606], [-1.824, -0.013, 13.927], [-4.634, -0.741, 13.296], [-0.25, 1.462, 14.254], [-8.935, 1.464, 13.74], [-8.0, -0.135, 14.902], [-6.252, 4.163, 14.566], [-4.474, 2.462, 14.984], [-2.963, 4.129, 15.096], [-1.432, 5.643, 17.356], [-9.282, -0.446, 16.256], [-4.738, 5.287, 15.89], [-5.353, 4.31, 17.522], [-10.236, 2.512, 16.719], [-11.693, -0.148, 17.755], [-4.279, 7.094, 16.996], [-7.941, 3.675, 18.562], [-8.957, 0.954, 18.483], [-2.995, 3.821, 18.408], [-6.46, 0.676, 18.789], [-10.291, -0.233, 20.343], [-4.748, 1.606, 20.464], [-5.257, 4.392, 20.91], [-10.962, 2.599, 20.125], [-1.99, 2.702, 20.989], [-7.73, 1.244, 21.334], [-8.363, 4.061, 21.478], [-2.59, 5.665, 20.09], [-9.838, 2.631, 22.871], [-4.293, 4.425, 24.026], [-5.043, 1.589, 23.428], [-10.491, -0.162, 23.39]]}}, {"contact_face": "(001)", "contact_strains_percent": [3.5, -0.5], "area_angstrom2": 72.7, "formula": "Ga16O82Y23Zn72", "electron_barrier_eV": -0.31, "hole_barrier_eV": 2.81, "interface_energy_J_per_m2": -3.96, "rough_electron_barrier_at_the_opposite_face_eV": -0.61, "depth_of_the_deepest_atom_whose_bonding_differs_from_the_bulks_angstrom": 5.5, "k_mesh": [4, 4, 1], "largest_force_eV_per_angstrom": 0.108, "relaxation_settled": true, "thickest_mixed_layer_angstrom": 5.3, "contact_atoms": 39, "contact_atoms_over_3.6_angstrom_from_the_semiconductors": 10, "structure_from_the_learned_potential": {"lattice_angstrom": [[-1.619, 8.415, 0.0], [-8.097, -2.805, 0.0], [2.588, -0.041, 37.865]], "species": ["Zn", "Ga", "O", "Ga", "Ga", "Y", "Y", "O", "Zn", "Y", "Y", "Y", "O", "Zn", "O", "O", "O", "O", "O", "O", "O", "Y", "Zn", "Zn", "Zn", "Zn", "Zn", "O", "O", "O", "O", "O", "O", "O", "O", "Zn", "Zn", "Zn", "Zn", "Zn", "Zn", "Zn", "Zn", "O", "O", "O", "O", "O", "O", "O", "O", "Zn", "Zn", "Zn", "Zn", "Zn", "Zn", "Zn", "Zn", "O", "O", "O", "O", "O", "O", "O", "O", "Zn", "Zn", "Zn", "Zn", "Zn", "Zn", "Zn", "Zn", "O", "O", "O", "O", "O", "O", "O", "O", "Zn", "Zn", "Zn", "Zn", "Zn", "Zn", "Zn", "Zn", "O", "O", "O", "O", "O", "O", "O", "O", "Zn", "Zn", "Zn", "Zn", "Zn", "Zn", "Zn", "Zn", "O", "O", "O", "O", "O", "O", "O", "O", "Zn", "Zn", "Zn", "Zn", "Zn", "Zn", "Zn", "Zn", "Zn", "Zn", "Zn", "Zn", "Zn", "Zn", "O", "O", "Zn", "O", "O", "O", "O", "O", "Zn", "O", "Zn", "Zn", "O", "Zn", "Zn", "Zn", "Zn", "O", "Zn", "O", "O", "O", "O", "O", "O", "Zn", "Y", "O", "Y", "Y", "O", "O", "Y", "Y", "O", "O", "O", "O", "O", "Y", "Ga", "Y", "Y", "Ga", "Ga", "Ga", "Ga", "Ga", "Ga", "Y", "Y", "Y", "Ga", "Ga", "Ga", "Y", "Y", "Y", "Ga", "Ga", "Ga", "Y", "Y", "Y"], "cartesian_positions_angstrom": [[-5.376, 4.89, -15.665], [-7.378, 5.651, -13.936], [-1.232, 1.532, -13.728], [-1.855, 4.796, -13.744], [-5.673, 1.885, -14.024], [-7.554, -0.076, -13.138], [-2.2, 7.836, -13.506], [-4.429, 7.657, -13.331], [-7.724, 3.15, -13.015], [-4.711, 5.515, -12.714], [-3.072, 1.583, -12.506], [-4.99, -0.912, -10.32], [-6.82, 0.056, -11.013], [-6.34, 1.95, -10.324], [-1.703, 8.315, -11.12], [-6.288, 5.479, -10.878], [-7.883, 2.926, -10.942], [-3.239, 0.223, -10.702], [-4.613, 2.781, -10.846], [-3.563, 5.757, -10.772], [-1.718, 2.56, -10.889], [-1.669, 4.714, -10.687], [-8.083, 4.762, -10.365], [-8.231, -1.134, -10.171], [-3.27, 7.585, -10.125], [-4.895, 4.494, -9.909], [-3.232, 1.956, -9.707], [-8.102, 4.71, -8.35], [-8.101, -0.958, -8.243], [-1.625, 4.666, -8.368], [-6.45, 1.863, -8.314], [-4.878, -0.93, -8.159], [-3.238, 7.484, -8.181], [-4.87, 4.648, -8.018], [-3.227, 1.872, -7.853], [-6.524, 0.037, -7.523], [-8.099, 2.821, -7.656], [-9.69, 5.589, -7.521], [-6.539, 5.588, -7.484], [-1.543, 2.88, -7.474], [-3.186, 5.595, -7.525], [-3.226, -0.071, -7.413], [-4.946, 2.767, -7.382], [-6.492, 0.011, -5.584], [-8.099, 2.811, -5.672], [-3.24, -0.018, -5.486], [-4.882, 2.805, -5.462], [-6.496, 5.613, -5.548], [0.012, -0.006, -5.577], [-1.59, 2.828, -5.537], [-3.218, 5.61, -5.574], [-8.09, -0.951, -4.885], [-1.597, 4.697, -4.888], [-4.886, -0.933, -4.88], [-6.523, 1.871, -4.881], [-8.1, 4.648, -4.892], [-3.22, 7.469, -4.882], [-3.222, 1.879, -4.892], [-4.851, 4.7, -4.889], [-8.097, -0.935, -2.929], [-1.619, 4.675, -2.929], [-4.858, -0.935, -2.929], [-6.478, 1.87, -2.929], [-8.097, 4.675, -2.929], [-3.239, 7.48, -2.929], [-3.239, 1.87, -2.929], [-4.858, 4.675, -2.929], [-6.478, 0.0, -2.296], [-8.097, 2.805, -2.296], [-3.239, 0.0, -2.296], [-4.858, 2.805, -2.296], [-6.478, 5.61, -2.296], [0.0, 0.0, -2.296], [-1.619, 2.805, -2.296], [-3.239, 5.61, -2.296], [-6.478, 0.0, -0.316], [-8.097, 2.805, -0.316], [-3.239, 0.0, -0.316], [-4.858, 2.805, -0.316], [-6.478, 5.61, -0.316], [0.0, 0.0, -0.316], [-1.619, 2.805, -0.316], [-3.239, 5.61, -0.316], [-8.097, -0.935, 0.316], [-1.619, 4.675, 0.316], [-4.858, -0.935, 0.316], [-6.478, 1.87, 0.316], [-8.097, 4.675, 0.316], [-3.239, 7.48, 0.316], [-3.239, 1.87, 0.316], [-4.858, 4.675, 0.316], [-8.097, -0.935, 2.296], [-1.619, 4.675, 2.296], [-4.858, -0.935, 2.296], [-6.478, 1.87, 2.296], [-8.097, 4.675, 2.296], [-3.239, 7.48, 2.296], [-3.239, 1.87, 2.296], [-4.858, 4.675, 2.296], [-6.478, 0.0, 2.929], [-8.097, 2.805, 2.929], [-3.239, 0.0, 2.929], [-4.858, 2.805, 2.929], [-6.478, 5.61, 2.929], [0.0, 0.0, 2.929], [-1.619, 2.805, 2.929], [-3.239, 5.61, 2.929], [-6.478, -0.021, 4.906], [-8.115, 2.733, 5.046], [-3.243, -0.005, 4.947], [-4.827, 2.841, 4.913], [-6.522, 5.53, 4.893], [0.015, 0.006, 4.922], [-1.658, 2.836, 4.995], [-3.243, 5.736, 4.898], [-8.13, -0.926, 5.272], [-1.771, 4.703, 5.527], [-4.85, -1.017, 5.45], [-6.353, 1.832, 5.51], [-8.13, 4.664, 5.575], [-3.226, 7.543, 5.79], [-3.262, 1.852, 5.588], [-4.847, 4.75, 5.706], [-7.858, 2.362, 7.355], [-3.295, -0.282, 7.841], [-3.856, 5.232, 7.881], [-6.355, 5.336, 7.842], [-5.247, 2.318, 7.91], [-6.618, 0.066, 7.87], [-8.099, 4.329, 7.651], [-3.352, 1.741, 7.614], [-0.636, 0.06, 7.943], [-5.128, -1.131, 7.425], [-4.606, 6.66, 9.086], [-1.76, 4.764, 7.922], [-5.215, 3.942, 8.94], [-8.241, -0.866, 8.506], [-1.937, 2.848, 8.503], [-5.463, 0.93, 9.476], [-9.218, 3.504, 9.176], [-5.214, -0.792, 10.456], [-1.905, 7.895, 10.066], [-4.007, 1.778, 10.52], [-3.662, 7.191, 10.645], [-5.263, 4.574, 10.715], [-8.33, -1.245, 10.533], [-2.195, 2.531, 10.589], [-6.858, 1.753, 10.794], [-6.827, 5.812, 11.151], [-8.596, 2.682, 10.897], [-3.52, -0.076, 11.511], [-3.746, 5.455, 11.752], [-6.934, -0.091, 11.408], [-5.346, 2.757, 11.696], [-2.066, 4.329, 11.604], [-8.58, 4.647, 12.122], [-8.304, -2.08, 12.527], [-2.307, 1.291, 12.941], [-5.502, 6.452, 12.989], [-1.436, 3.401, 13.263], [-6.842, 4.73, 13.597], [-7.326, -0.309, 13.547], [-5.507, 3.009, 13.901], [-2.587, -0.588, 14.072], [-3.848, 1.801, 14.37], [-9.352, 3.863, 14.22], [-7.225, 1.745, 14.419], [-5.437, -1.109, 14.446], [-1.352, 4.637, 15.06], [-2.769, 7.347, 15.221], [-7.67, 5.307, 15.55], [-4.024, 0.16, 15.732], [-4.289, 5.401, 16.156], [-0.618, 1.192, 16.144], [-6.686, 1.799, 16.423], [-5.973, 6.467, 17.988], [-2.309, 1.744, 17.937], [-8.243, 3.136, 17.816], [-7.138, -0.431, 18.204], [-5.036, 3.432, 18.142], [-2.926, 7.278, 18.121], [-4.582, 5.695, 20.141], [-0.903, 1.05, 20.117], [-6.962, 1.992, 19.936], [-1.844, 4.224, 19.505], [-7.849, 5.067, 20.062], [-4.052, 0.335, 20.025], [-6.147, 6.557, 21.984], [-2.4, 2.358, 21.633], [-8.45, 2.873, 22.033], [-7.312, -0.261, 22.101], [-5.354, 3.289, 22.028], [-3.186, 7.747, 22.655]]}, "structure_relaxed_in_r2scan": {"lattice_angstrom": [[-1.619, 8.415, 0.0], [-8.097, -2.805, 0.0], [2.483, -0.007, 37.84]], "species": ["Zn", "Ga", "O", "Ga", "Ga", "Y", "Y", "O", "Zn", "Y", "Y", "Y", "O", "Zn", "O", "O", "O", "O", "O", "O", "O", "Y", "Zn", "Zn", "Zn", "Zn", "Zn", "O", "O", "O", "O", "O", "O", "O", "O", "Zn", "Zn", "Zn", "Zn", "Zn", "Zn", "Zn", "Zn", "O", "O", "O", "O", "O", "O", "O", "O", "Zn", "Zn", "Zn", "Zn", "Zn", "Zn", "Zn", "Zn", "O", "O", "O", "O", "O", "O", "O", "O", "Zn", "Zn", "Zn", "Zn", "Zn", "Zn", "Zn", "Zn", "O", "O", "O", "O", "O", "O", "O", "O", "Zn", "Zn", "Zn", "Zn", "Zn", "Zn", "Zn", "Zn", "O", "O", "O", "O", "O", "O", "O", "O", "Zn", "Zn", "Zn", "Zn", "Zn", "Zn", "Zn", "Zn", "O", "O", "O", "O", "O", "O", "O", "O", "Zn", "Zn", "Zn", "Zn", "Zn", "Zn", "Zn", "Zn", "Zn", "Zn", "Zn", "Zn", "Zn", "Zn", "O", "O", "Zn", "O", "O", "O", "O", "O", "Zn", "O", "Zn", "Zn", "O", "Zn", "Zn", "Zn", "Zn", "O", "Zn", "O", "O", "O", "O", "O", "O", "Zn", "Y", "O", "Y", "Y", "O", "O", "Y", "Y", "O", "O", "O", "O", "O", "Y", "Ga", "Y", "Y", "Ga", "Ga", "Ga", "Ga", "Ga", "Ga", "Y", "Y", "Y", "Ga", "Ga", "Ga", "Y", "Y", "Y", "Ga", "Ga", "Ga", "Y", "Y", "Y"], "cartesian_positions_angstrom": [[-5.254, 4.831, -15.642], [-7.349, 5.751, -13.955], [-1.226, 1.603, -13.75], [-1.796, 4.864, -13.771], [-5.555, 2.002, -13.974], [-7.49, -0.015, -13.224], [-2.14, 7.887, -13.543], [-4.381, 7.692, -13.371], [-7.669, 3.211, -13.009], [-4.67, 5.544, -12.749], [-3.032, 1.528, -12.485], [-5.027, -0.897, -10.384], [-6.876, 0.081, -11.055], [-6.358, 1.962, -10.338], [-1.718, 8.317, -11.139], [-6.295, 5.488, -10.898], [-7.889, 2.945, -10.976], [-3.237, 0.202, -10.68], [-4.626, 2.766, -10.826], [-3.564, 5.73, -10.787], [-1.762, 2.563, -10.876], [-1.66, 4.712, -10.666], [-8.092, 4.774, -10.385], [-8.252, -1.125, -10.196], [-3.267, 7.562, -10.134], [-4.917, 4.501, -9.924], [-3.263, 1.95, -9.692], [-8.113, 4.711, -8.366], [-8.113, -0.957, -8.257], [-1.628, 4.664, -8.377], [-6.459, 1.857, -8.327], [-4.889, -0.93, -8.212], [-3.246, 7.472, -8.186], [-4.878, 4.644, -8.026], [-3.233, 1.865, -7.84], [-6.527, 0.028, -7.538], [-8.1, 2.827, -7.663], [-9.702, 5.591, -7.536], [-6.547, 5.598, -7.504], [-1.547, 2.874, -7.471], [-3.195, 5.588, -7.527], [-3.241, -0.084, -7.427], [-4.957, 2.767, -7.388], [-6.493, 0.008, -5.587], [-8.104, 2.812, -5.672], [-3.245, -0.026, -5.489], [-4.889, 2.801, -5.458], [-6.501, 5.615, -5.554], [0.005, -0.006, -5.578], [-1.595, 2.825, -5.525], [-3.226, 5.604, -5.567], [-8.091, -0.951, -4.896], [-1.6, 4.698, -4.899], [-4.89, -0.934, -4.89], [-6.53, 1.869, -4.893], [-8.104, 4.651, -4.906], [-3.224, 7.468, -4.894], [-3.229, 1.873, -4.905], [-4.862, 4.697, -4.901], [-8.097, -0.935, -2.929], [-1.619, 4.675, -2.929], [-4.858, -0.935, -2.929], [-6.478, 1.87, -2.929], [-8.097, 4.675, -2.929], [-3.239, 7.48, -2.929], [-3.239, 1.87, -2.929], [-4.858, 4.675, -2.929], [-6.478, 0.0, -2.296], [-8.097, 2.805, -2.296], [-3.239, 0.0, -2.296], [-4.858, 2.805, -2.296], [-6.478, 5.61, -2.296], [0.0, 0.0, -2.296], [-1.619, 2.805, -2.296], [-3.239, 5.61, -2.296], [-6.478, 0.0, -0.316], [-8.097, 2.805, -0.316], [-3.239, 0.0, -0.316], [-4.858, 2.805, -0.316], [-6.478, 5.61, -0.316], [0.0, 0.0, -0.316], [-1.619, 2.805, -0.316], [-3.239, 5.61, -0.316], [-8.097, -0.935, 0.316], [-1.619, 4.675, 0.316], [-4.858, -0.935, 0.316], [-6.478, 1.87, 0.316], [-8.097, 4.675, 0.316], [-3.239, 7.48, 0.316], [-3.239, 1.87, 0.316], [-4.858, 4.675, 0.316], [-8.097, -0.935, 2.296], [-1.619, 4.675, 2.296], [-4.858, -0.935, 2.296], [-6.478, 1.87, 2.296], [-8.097, 4.675, 2.296], [-3.239, 7.48, 2.296], [-3.239, 1.87, 2.296], [-4.858, 4.675, 2.296], [-6.478, 0.0, 2.929], [-8.097, 2.805, 2.929], [-3.239, 0.0, 2.929], [-4.858, 2.805, 2.929], [-6.478, 5.61, 2.929], [0.0, 0.0, 2.929], [-1.619, 2.805, 2.929], [-3.239, 5.61, 2.929], [-6.503, 0.096, 4.89], [-8.118, 2.752, 4.974], [-3.165, -0.026, 4.906], [-4.816, 2.828, 4.896], [-6.506, 5.582, 4.869], [0.043, 0.039, 4.892], [-1.602, 2.89, 4.978], [-3.211, 5.7, 4.941], [-8.092, -0.905, 5.258], [-1.68, 4.752, 5.724], [-4.856, -0.91, 5.331], [-6.45, 1.93, 5.688], [-8.121, 4.637, 5.541], [-3.17, 7.546, 5.833], [-3.19, 1.846, 5.482], [-4.845, 4.718, 5.623], [-7.326, 2.769, 8.097], [-3.475, -0.212, 8.073], [-3.941, 5.044, 7.894], [-6.345, 5.584, 7.589], [-4.974, 2.318, 7.697], [-6.542, 0.133, 8.102], [-8.014, 4.558, 7.554], [-3.141, 1.663, 7.468], [-0.324, -0.182, 7.98], [-5.174, -0.983, 7.241], [-4.786, 6.484, 9.01], [-1.992, 4.65, 7.884], [-4.619, 3.597, 9.134], [-8.154, -0.936, 8.564], [-1.859, 2.759, 8.494], [-4.953, 0.638, 9.302], [-9.337, 3.009, 9.375], [-5.22, -0.75, 10.62], [-1.962, 7.601, 9.964], [-4.185, 2.082, 10.387], [-3.725, 7.002, 10.559], [-5.494, 4.599, 10.534], [-8.318, -1.263, 10.529], [-2.247, 2.406, 10.669], [-7.188, 1.85, 10.52], [-6.938, 5.783, 11.151], [-8.948, 2.564, 11.305], [-3.474, -0.333, 11.554], [-3.939, 5.27, 11.744], [-6.956, 0.039, 11.297], [-5.678, 2.746, 11.56], [-2.285, 4.166, 11.783], [-8.629, 4.57, 12.149], [-8.302, -2.085, 12.392], [-2.362, 1.168, 12.815], [-5.494, 6.368, 13.013], [-1.493, 3.235, 13.38], [-6.886, 4.708, 13.633], [-7.368, -0.289, 13.459], [-5.578, 2.977, 13.733], [-2.606, -0.63, 14.087], [-3.958, 1.707, 14.188], [-9.363, 3.874, 14.286], [-7.273, 1.719, 14.385], [-5.497, -1.123, 14.456], [-1.418, 4.59, 15.079], [-2.816, 7.29, 15.237], [-7.745, 5.3, 15.555], [-4.083, 0.184, 15.668], [-4.22, 5.343, 16.164], [-0.627, 1.118, 16.198], [-6.73, 1.876, 16.306], [-5.928, 6.47, 17.936], [-2.399, 1.753, 17.902], [-8.256, 3.099, 17.802], [-7.256, -0.29, 18.133], [-5.104, 3.443, 18.096], [-2.967, 7.305, 18.134], [-4.67, 5.747, 20.143], [-0.992, 1.128, 20.028], [-7.073, 2.06, 19.943], [-1.963, 4.252, 19.416], [-7.829, 5.139, 19.908], [-4.093, 0.349, 19.988], [-6.235, 6.614, 21.941], [-2.465, 2.368, 21.582], [-8.512, 3.002, 21.976], [-7.448, -0.209, 22.084], [-5.352, 3.338, 22.003], [-3.165, 7.784, 22.564]]}}], "notes_on_the_results": {"notes": ["in cells 1 and 2 one or more of the contact's atoms have at least four O neighbours, as in their oxide, which the mixed layer's thickness can miss; the barrier is that of this reacted interface", "in cells 1 and 2 the two interfaces together hold much more O than the semiconductor's formula gives, as the search could add and remove atoms; a real contact with less O to draw on could have another barrier", "at electron barriers under 0.37 eV the Fermi level is inside r²SCAN's own conduction band, whose electrons may hold the barrier up", "in all of its cells the two crystals have mixed, so the interface isn't abrupt: the barrier there is that of the mixed layer found, and not of the contact's own crystal and face, and the interface energy includes the heat of that reaction, as far as this thin cell and short search let it go", "the search could add or remove atoms at the chemical potentials given, as if from a reservoir, and the interface energy includes what that gained; had the two crystals been their only source, with pure elements left over, the same cells would give −1.83 J/m², or less if those elements reacted in turn"]}, "run_times": ["structure search with the learned potential PET-MAD, 4 runs (120 to 193 atoms): 639 to 925 s each on 16 vCPUs (AMD EPYC, Intel Xeon).", "r²SCAN relaxation in our DFT code, 2 runs (176 to 193 atoms): 797 to 1,439 s each on 16 vCPUs (AMD EPYC).", "r²SCAN single point in our DFT code (176 atoms): 582 s on 16 vCPUs (AMD EPYC).", "r²SCAN single point in our DFT code (193 atoms): 138 s on 60 vCPUs (AMD EPYC)."]}